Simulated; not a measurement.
{"formula": "Na2CoPdO4", "space_group": "P2/m", "property": "orbital make-up of the electronic states", "method": {"name": "r²SCAN+U (U = 2.3 eV on Co), with Löwdin's projections of the states", "program": "our DFT code", "known_error": "In our tests on eleven compounds of Cr to Ni, VASP's U, which acts on other orbitals than our DFT code's, gave the d states 1 to 9 points more of the valence edge, in one made the lowest empty state another band's, and moved the d states' centre up by up to 0.4 eV and the anion's p down by up to 0.6 in the five where those were compared, while another choice of orbitals often changes a share by 10 to 60% of itself."}, "notes": ["Our DFT code projects the states on free atoms' orbitals, made orthogonal by Löwdin's method, and our own script averages over energy, so counts and shares are approximate.", "A shell's centre is the mean energy of the middle 80% of its filled states, over all its element's atoms, and its marks are the means around their 10% and 90% points. Its count includes its share of the bonds, so a formally empty shell has one too.", "What a shell has below the lowest energy that is counted, as in the 2s bands of N, O and F, is left out, so its count can be short.", "Energies are from the valence-band top, and states are counted down to −12 eV. A shell may have gaps between its marks, so its centre is a mean and needn't be a level. Weight in a distant band can pull a mark far out, and the centre too.", "The U lowers the filled states of the shell that it acts on and raises the empty ones, so these figures depend on its size.", "The shares of the highest filled and the lowest empty state are means over any states that are degenerate with them. Those within 0.3 eV can differ, since a flatter band nearby can outweigh that state.", "The rest of the states lies in shells that aren't named, such as most elements' outer s, or in no orbital, as between the atoms. Most metals' empty p shells aren't projected on, so their neighbours' counts and shares take in part of that weight.", "The remaining notes are on the crystal's structure and ground state.", "r²SCAN+U can choose the wrong magnetic order, or give one to a crystal that really has none."], "caution": "The crystal's structure or ground state is in some doubt; see the notes after the results.", "values": {"filled_shells": {"Co 3d": {"electrons_per_atom": 7.1, "centre_eV": -3.3, "lower_mark_eV": -5.8, "upper_mark_eV": -1.7}, "Pd 4d": {"electrons_per_atom": 8.2, "centre_eV": -3.84, "lower_mark_eV": -6.8, "upper_mark_eV": -1.5}, "O 2p": {"electrons_per_atom": 5.0, "centre_eV": -4.13, "lower_mark_eV": -6.6, "upper_mark_eV": -1.7}}, "shares_within_0.3_eV_of_the_valence_band_top_percent": {"O 2p": 57, "Pd 4d": 36, "Co 3d": 3, "the rest": 4}, "shares_within_0.3_eV_of_the_conduction_band_bottom_percent": {"Pd 4d": 55, "O 2p": 36, "Co 3d": 1, "the rest": 9}, "shares_of_the_highest_filled_state_percent": {"O 2p": 59, "Pd 4d": 35, "Co 3d": 3, "the rest": 3}, "shares_of_the_lowest_empty_state_percent": {"Pd 4d": 59, "O 2p": 29, "the rest": 12}, "other_spins_edge_below_the_valence_band_top_eV": 1.18, "other_spins_edge_above_the_conduction_band_bottom_eV": 0.37, "top_and_bottom_have_opposite_spins": true}, "structure": {"cell": {"a": 5.462, "b": 2.959, "c": 5.556, "beta": 111.28}, "sites": [["Na", "1a", 0, 0, 0], ["Na", "1e", 0.5, 0.5, 0], ["Co", "1f", 0, 0.5, 0.5], ["Pd", "1g", 0.5, 0, 0.5], ["O", "2m", 0.2038, 0, 0.7082], ["O", "2n", 0.2461, 0.5, 0.3136]], "relaxed_in": "r²SCAN+U (U = 2.3 eV on Co)", "starting_structure": "a calculated one from the Alexandria database"}, "ground_state": {"method": "r²SCAN+U", "program": "our DFT code", "energy_above_hull_meV_per_atom": 87, "magnetic_order": "ferromagnetic"}, "notes_on_the_results": {"notes": ["The remaining notes are on the crystal's structure and ground state.", "The gap depends on the magnetic order: on the k-points of the final runs in r²SCAN+U, an order with opposed spins at +1.7 meV per Pd has a gap about 0.4 eV wider than the given order's.", "The crystal has moments on Pd, which has no U, and in our tests on such compounds the gap in r²SCAN+U was typically a third of HSE06's."]}, "run_times": {"this_property": ["Our DFT code, r²SCAN+U single point with density of states (8 atoms, 360 k-points, 2,299-point k-mesh for the density of states, spin-polarised): 63 s on 16 vCPUs (Intel Xeon)."]}}